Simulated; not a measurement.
{"subject": "A step of wet etching: the P–O bond of PO(OH)₂–OPO(OH)₂, attacked in water by HF₂⁻, with 3 further water molecules", "context": "The cluster is a free molecule that stands for one site of phosphosilicate glass, with no lattice to hold it. The etchant is met in buffered and dilute HF. Clusters and etchants are crossed systematically, so this needn't be a workable etch, and one step's rate isn't a film's etch rate.", "cluster_smiles": "O=P(O)(O)[O:2][P:1](=O)(O)O", "etchant_smiles": "[F-:3].F", "numbered_atoms": "1 is the centre, 2 leaves it, and 3 or an atom like it attacks. Protons on N, O, S and halogens are free to move, so the names are of the starting forms.", "total_charge": -1, "method": {"search": "A learned potential (OrbMol-v2), with a correction for the solvent that we fitted to DFT, searched at random for the complexes, intermediates and saddles, with protons passing directly or by way of the other molecules. It kept only paths on which the named etchant breaks the named bond, though a water may bind the centre too, and which leave the cluster's other bonds whole. So an attack by another of the molecules, on another bond or on a capping group may be faster. Most of that search ran on a quicker network that we taught to copy the potential, which then refined the lowest. All structures are closed shells, so no path by way of radicals, or of the solid's own electrons and holes, was searched.", "structures_and_vibrations": "B3LYP-D4 in PySCF, in a C-PCM continuum of water with SMD's radii (but at least 2 Å for metals), then converged the lowest candidates, followed each saddle downhill to both its ends by relaxations in short steps, and gave the vibrations, by differences of its forces. Its basis is def2-SVP on H to F, and def2-TZVP on heavier atoms without the main groups' f functions, with diffuse functions on N, chalcogens and halogens. Every structure, vibration and energy here is from DFT or beyond. ", "energies": "Final energies are single points by PySCF, in the def2-TZVPD basis with density fitting, in SMD's continuum of water at 25 °C, with SMD18's radii for Br and I and at least 2 Å for each metal. Elements past Kr have def2's scalar-relativistic core potentials, and there is no other relativity, no spin–orbit coupling and no counterpoise correction. The second continuum is C-PCM, with 1.2 times the van der Waals radii (1.32 Å for H, and at least 2.4 Å for metals) and no surface tensions. The values in a vacuum are on the same structures. There most ions with two or more negative charges don't bind their last electrons, which only the basis holds in. CCSD(T) is a composite estimate of its basis limit in a vacuum, with ωB97M-V's solvation energy added: Hartree–Fock in quadruple zeta, MP2's correlation extrapolated from triple and quadruple zeta (both by PySCF), and Psi4's DLPNO-CCSD(T) less its local MP2 in triple zeta, with its normal cut-offs, but for a tight one on pairs and looser ones on triples. The bases are jun-cc-pV(n+d)Z for H, B to F and Al to Cl, cc-pwCVnZ for the d block, and aug-cc-pwCVnZ less its highest diffuse shell for the heavier p block, with core potentials from Cu on. The d block's outer cores and the heavier p block's d shells are correlated, and other cores are frozen. On 14 small reactions of ours, the local approximation was 0.014 eV (0.6% of their mean size) from canonical CCSD(T) on average, and at most 0.04 eV (3%), and bound every complex a little too weakly.", "charges_and_bond_orders": "Charges, Wiberg's bond orders (both in intrinsic atomic orbitals) and frontier levels are ωB97M-V's in SMD. Atoms are numbered by their lines in that point's own structure, and angles are in degrees.", "free_energies": "A free energy adds to each method's energy the zero-point and thermal terms of a rigid rotor and harmonic oscillator, with Grimme's free-rotor entropy for soft modes, at 1 mol/L. Each state is the lowest arrangement that was found for it, with no symmetry number or entropy of conformers, so values are for one bond. Changes of conformer and of hydrogen bonds, the moves of protons away from an intermediate's centre or within the reactants' and products' complexes, and a metal's uptake of water are all taken to be fast.", "barriers_and_rates": "The barrier is the largest rise in free energy along the path, from the separate reactants, their complex, or any intermediate that is reached before that rise's top. B3LYP-D4, with estimated thermal terms, judges which minima off the path are so reached. But where such a minimum seemed deep enough to raise the barrier, and its way in lay within about 30 kJ/mol of that top, ωB97M-V at 25 °C settles it for all methods. Every method's barrier is along the path that is lowest by ωB97M-V, which needn't be its own lowest. Rates are Eyring's, with no tunnelling or recrossing. The continuum is that of pure water at 25 °C at every temperature, which is a rough stand-in for a hot or concentrated bath, and its own entropy is counted in the energy. Bringing molecules together costs a gas's entropy here, so a barrier from the separate reactants probably grows too fast with temperature, by roughly 15 kJ/mol in 100 K, and these rates give no reliable activation energy."}, "known_errors": "These calculations missed their check against measurements, in every method. On 31 measured rates of molecules in water, ωB97M-V's barriers are 13 kJ/mol (17%) off on average, which is over a hundredfold in rate. It orders 49 of 53 clearly different pairs of molecules' rates rightly, but its differences are about as far off as the measured ones are large. Against 19 etch rates of Si, Ge and their compounds, each taken as one site's barrier, it's 27 kJ/mol (30%) off, and orders only 16 of 21 clear pairs rightly, so it doesn't predict selectivities. Its 22 activation energies are 30 kJ/mol (51%) too low on average. No molecule tested an oxidation, fluoride's attack on Si, or any bond of Si or Ge but Si–O, and nothing tested HfO₂, ZrO₂, a low-k film or any III–V compound but AlN. For 11 hydrolyses on phosphorus, ωB97M-V's barriers are 12 kJ/mol (12%) off on average. In our own tests, three new searches in place of the one, with an earlier and less thorough way of following them up, moved 102 barriers by 4 kJ/mol (6%) on average, 13 of them by over 10, and by at most 26. Converging and vibrating the structures again in a triple-zeta basis on every atom moved 21 smaller cases' barriers by 1.2 kJ/mol (1.4%) on average, and by at most 4. The forces leave out the grid's response. Adding it, on a finer grid, moved 34 structures' free energies by 0.3 kJ/mol on average (0.4% of a typical barrier), and by at most 3.", "separate_reactants": {"about": "The zero of every level is the cluster alone at 1 mol/L, and the etchant together with its waters at 1 mol/L, each in the continuum. The etchant's waters are arranged as in a further search, for forms with fewer hydrogen bonds, whose softer vibrations lower the free energy. ", "cluster": {"centre": "P6", "centre's_charge": 2.28, "centre's_neighbours": [{"atoms": "P6–O5", "group": "O(P), which leaves", "length_ang": 1.608, "bond_order": 0.7, "charge": -0.93, "hydrogen_bonds_accepted": 0}, {"atoms": "P6–O7", "group": "O", "length_ang": 1.475, "bond_order": 1.2, "charge": -1.03, "hydrogen_bonds_accepted": 1, "angle_from_the_leaving_atom": 110}, {"atoms": "P6–O8", "group": "OH", "length_ang": 1.564, "bond_order": 0.82, "charge": -0.83, "hydrogen_bonds_accepted": 0, "angle_from_the_leaving_atom": 106}, {"atoms": "P6–O9", "group": "OH", "length_ang": 1.561, "bond_order": 0.82, "charge": -0.83, "hydrogen_bonds_accepted": 0, "angle_from_the_leaving_atom": 104}], "highest_filled_eV": -11.633, "lowest_empty_eV": 0.634}, "etchant_with_its_waters": {"molecules": "HF₂⁻ + 3 H₂O", "highest_filled_eV": -11.33, "imaginary_modes_counted_as_real_per_cm": ["52i"]}}, "mechanism": "associative: the centre takes a new group, and the bond breaks afterwards", "lowest_path_found": [{"point": "the reactants' complex", "molecules": "H₃P₂O₇⁻ + 2 HF + 3 H₂O", "free_energy_at_25_C_kJ_per_mol": {"ωB97M-V": -42.5, "PBE0-D3(BJ)": -57.4, "r²SCAN-D4": -61.1, "LC-ωPBE-D3(BJ)": -42.7, "ωB97M-V in C-PCM": -47.0}, "energy_without_thermal_terms_by_ωB97M-V_kJ_per_mol": -123.8, "centre": "P6", "centre's_charge": 2.25, "centre's_neighbours": [{"atoms": "P6–O5", "group": "O(P), which leaves", "length_ang": 1.637, "bond_order": 0.63, "charge": -0.95, "hydrogen_bonds_accepted": 0}, {"atoms": "P6–O7", "group": "O", "length_ang": 1.496, "bond_order": 1.08, "charge": -1.03, "hydrogen_bonds_accepted": 2, "angle_from_the_leaving_atom": 109}, {"atoms": "P6–O8", "group": "OH", "length_ang": 1.572, "bond_order": 0.81, "charge": -0.89, "hydrogen_bonds_accepted": 0, "angle_from_the_leaving_atom": 104}, {"atoms": "P6–O9", "group": "O", "length_ang": 1.504, "bond_order": 1.04, "charge": -1.01, "hydrogen_bonds_accepted": 1, "angle_from_the_leaving_atom": 104}]}, {"point": "saddle 1", "what": "Between the two ends of its descents, P6–F10 forms and H18 moves from F10 to O9.", "unstable_mode_per_cm": "181i", "that_mode_mostly_changes": ["P6–F10"], "free_energy_at_25_C_kJ_per_mol": {"ωB97M-V": 45.9, "PBE0-D3(BJ)": 38.6, "r²SCAN-D4": 30.1, "LC-ωPBE-D3(BJ)": 49.3, "ωB97M-V in C-PCM": 41.6}, "energy_without_thermal_terms_by_ωB97M-V_kJ_per_mol": -40.5, "centre": "P6", "centre's_charge": 2.24, "centre's_neighbours": [{"atoms": "P6–O5", "group": "O(P), which leaves", "length_ang": 1.653, "bond_order": 0.63, "charge": -0.95, "hydrogen_bonds_accepted": 0}, {"atoms": "P6–O7", "group": "O", "length_ang": 1.499, "bond_order": 1.08, "charge": -0.99, "hydrogen_bonds_accepted": 2, "angle_from_the_leaving_atom": 103}, {"atoms": "P6–O8", "group": "OH", "length_ang": 1.583, "bond_order": 0.82, "charge": -0.82, "hydrogen_bonds_accepted": 0, "angle_from_the_leaving_atom": 93}, {"atoms": "P6–O9", "group": "OH", "length_ang": 1.594, "bond_order": 0.79, "charge": -0.81, "hydrogen_bonds_accepted": 1, "angle_from_the_leaving_atom": 93}, {"atoms": "P6–F10", "group": "F", "length_ang": 2.073, "bond_order": 0.24, "charge": -0.69, "hydrogen_bonds_accepted": 1, "angle_from_the_leaving_atom": 169}]}, {"point": "intermediate 1", "what": "an adduct", "molecules": "H₄P₂O₇F⁻ + HF + 3 H₂O", "free_energy_at_25_C_kJ_per_mol": {"ωB97M-V": 19.6, "PBE0-D3(BJ)": 12.9, "r²SCAN-D4": 4.8, "LC-ωPBE-D3(BJ)": 22.6, "ωB97M-V in C-PCM": 12.0}, "energy_without_thermal_terms_by_ωB97M-V_kJ_per_mol": -64.9, "centre": "P6", "centre's_charge": 2.25, "centre's_neighbours": [{"atoms": "P6–O5", "group": "O(P), which leaves", "length_ang": 1.828, "bond_order": 0.45, "charge": -0.98, "hydrogen_bonds_accepted": 0}, {"atoms": "P6–O7", "group": "OH", "length_ang": 1.591, "bond_order": 0.81, "charge": -0.84, "hydrogen_bonds_accepted": 0, "angle_from_the_leaving_atom": 90}, {"atoms": "P6–O8", "group": "O", "length_ang": 1.514, "bond_order": 1.04, "charge": -1.01, "hydrogen_bonds_accepted": 2, "angle_from_the_leaving_atom": 94}, {"atoms": "P6–O9", "group": "OH", "length_ang": 1.612, "bond_order": 0.76, "charge": -0.81, "hydrogen_bonds_accepted": 1, "angle_from_the_leaving_atom": 84}, {"atoms": "P6–F10", "group": "F", "length_ang": 1.686, "bond_order": 0.5, "charge": -0.61, "hydrogen_bonds_accepted": 0, "angle_from_the_leaving_atom": 170}]}, {"point": "saddle 2", "what": "Between the two ends of its descents, H22 moves from O13 to O7.", "unstable_mode_per_cm": "674i", "that_mode_mostly_changes": ["O13–H22", "O7–H22"], "free_energy_at_25_C_kJ_per_mol": {"ωB97M-V": 18.0, "PBE0-D3(BJ)": 9.1, "r²SCAN-D4": -3.8, "LC-ωPBE-D3(BJ)": 18.8, "ωB97M-V in C-PCM": 15.7}, "energy_without_thermal_terms_by_ωB97M-V_kJ_per_mol": -71.6, "note": "By ωB97M-V, with the thermal terms, it lies under a neighbouring minimum, and so is no barrier from that side.", "centre": "P6", "centre's_charge": 2.26, "centre's_neighbours": [{"atoms": "P6–O5", "group": "O(P), which leaves", "length_ang": 1.753, "bond_order": 0.52, "charge": -0.98, "hydrogen_bonds_accepted": 0}, {"atoms": "P6–O7", "group": "OH", "length_ang": 1.537, "bond_order": 0.94, "charge": -0.95, "hydrogen_bonds_accepted": 0, "angle_from_the_leaving_atom": 94}, {"atoms": "P6–O8", "group": "OH", "length_ang": 1.59, "bond_order": 0.82, "charge": -0.85, "hydrogen_bonds_accepted": 0, "angle_from_the_leaving_atom": 93}, {"atoms": "P6–O9", "group": "OH", "length_ang": 1.615, "bond_order": 0.76, "charge": -0.82, "hydrogen_bonds_accepted": 1, "angle_from_the_leaving_atom": 85}, {"atoms": "P6–F10", "group": "F", "length_ang": 1.693, "bond_order": 0.5, "charge": -0.61, "hydrogen_bonds_accepted": 0, "angle_from_the_leaving_atom": 172}], "other_changing_bonds": [{"atoms": "O7–H22", "length_ang": 1.2, "bond_order": 0.43}, {"atoms": "O13–H22", "length_ang": 1.216, "bond_order": 0.41}]}, {"point": "intermediate 2", "what": "an adduct", "molecules": "H₅P₂O₇F + F⁻ + 3 H₂O", "free_energy_at_25_C_kJ_per_mol": {"ωB97M-V": 0.9, "PBE0-D3(BJ)": -5.4, "r²SCAN-D4": -14.7, "LC-ωPBE-D3(BJ)": 2.5, "ωB97M-V in C-PCM": -8.2}, "energy_without_thermal_terms_by_ωB97M-V_kJ_per_mol": -91.3, "centre": "P6", "centre's_charge": 2.28, "centre's_neighbours": [{"atoms": "P6–O5", "group": "O(P), which leaves", "length_ang": 1.776, "bond_order": 0.51, "charge": -0.99, "hydrogen_bonds_accepted": 0}, {"atoms": "P6–O7", "group": "OH", "length_ang": 1.574, "bond_order": 0.84, "charge": -0.86, "hydrogen_bonds_accepted": 0, "angle_from_the_leaving_atom": 89}, {"atoms": "P6–O8", "group": "OH", "length_ang": 1.587, "bond_order": 0.82, "charge": -0.85, "hydrogen_bonds_accepted": 0, "angle_from_the_leaving_atom": 93}, {"atoms": "P6–O9", "group": "OH", "length_ang": 1.574, "bond_order": 0.84, "charge": -0.87, "hydrogen_bonds_accepted": 0, "angle_from_the_leaving_atom": 92}, {"atoms": "P6–F10", "group": "F", "length_ang": 1.655, "bond_order": 0.52, "charge": -0.6, "hydrogen_bonds_accepted": 0, "angle_from_the_leaving_atom": 178}]}, {"point": "saddle 3", "what": "Between the two ends of its descents, P6–O5 breaks, H16 moves from F11 to O4, H17 moves from O8 to O1 and H22 moves from O7 to O13.", "unstable_mode_per_cm": "314i", "that_mode_mostly_changes": ["O7–H22", "O13–H22"], "free_energy_at_25_C_kJ_per_mol": {"ωB97M-V": 16.4, "PBE0-D3(BJ)": 6.1, "r²SCAN-D4": -5.2, "LC-ωPBE-D3(BJ)": 16.1, "ωB97M-V in C-PCM": 15.3}, "energy_without_thermal_terms_by_ωB97M-V_kJ_per_mol": -65.0, "centre": "P6", "centre's_charge": 2.26, "centre's_neighbours": [{"atoms": "P6–O5", "group": "O(P), which leaves", "length_ang": 1.835, "bond_order": 0.46, "charge": -1.0, "hydrogen_bonds_accepted": 0}, {"atoms": "P6–O7", "group": "O", "length_ang": 1.529, "bond_order": 0.97, "charge": -0.98, "hydrogen_bonds_accepted": 1, "angle_from_the_leaving_atom": 91}, {"atoms": "P6–O8", "group": "OH", "length_ang": 1.591, "bond_order": 0.81, "charge": -0.86, "hydrogen_bonds_accepted": 0, "angle_from_the_leaving_atom": 92}, {"atoms": "P6–O9", "group": "OH", "length_ang": 1.593, "bond_order": 0.81, "charge": -0.85, "hydrogen_bonds_accepted": 0, "angle_from_the_leaving_atom": 88}, {"atoms": "P6–F10", "group": "F", "length_ang": 1.673, "bond_order": 0.51, "charge": -0.61, "hydrogen_bonds_accepted": 0, "angle_from_the_leaving_atom": 175}], "other_changing_bonds": [{"atoms": "O4–H16", "length_ang": 1.246, "bond_order": 0.38}, {"atoms": "O7–H22", "length_ang": 1.282, "bond_order": 0.35}, {"atoms": "F11–H16", "length_ang": 1.105, "bond_order": 0.44}, {"atoms": "O13–H22", "length_ang": 1.142, "bond_order": 0.48}]}, {"point": "the products' complex", "molecules": "H₃PO₄ + HPO₃F⁻ + HF + 3 H₂O", "free_energy_at_25_C_kJ_per_mol": {"ωB97M-V": -66.8, "PBE0-D3(BJ)": -78.8, "r²SCAN-D4": -83.6, "LC-ωPBE-D3(BJ)": -63.6, "ωB97M-V in C-PCM": -72.0}, "energy_without_thermal_terms_by_ωB97M-V_kJ_per_mol": -146.5, "centre": "P6", "centre's_charge": 2.3, "centre's_neighbours": [{"atoms": "P6–O5", "group": "OH(P), which leaves", "length_ang": 5.69, "bond_order": 0, "charge": -0.89, "hydrogen_bonds_accepted": 0}, {"atoms": "P6–O7", "group": "O", "length_ang": 1.503, "bond_order": 1.03, "charge": -1.01, "hydrogen_bonds_accepted": 1}, {"atoms": "P6–O8", "group": "O", "length_ang": 1.494, "bond_order": 1.09, "charge": -1.04, "hydrogen_bonds_accepted": 1}, {"atoms": "P6–O9", "group": "OH", "length_ang": 1.562, "bond_order": 0.83, "charge": -0.9, "hydrogen_bonds_accepted": 0}, {"atoms": "P6–F10", "group": "F", "length_ang": 1.596, "bond_order": 0.59, "charge": -0.56, "hydrogen_bonds_accepted": 0}]}], "barrier": {"at_25_C_kJ_per_mol": {"ωB97M-V": 88.4, "PBE0-D3(BJ)": 96.0, "r²SCAN-D4": 91.1, "LC-ωPBE-D3(BJ)": 92.0, "ωB97M-V in C-PCM": 88.6}, "range_over_the_methods_kJ_per_mol": 7.6, "that_range_as_percent_of_ωB97M-V's_barrier": 9, "by_ωB97M-V_it_runs": "from the reactants' complex to saddle 1", "its_parts_by_ωB97M-V_kJ_per_mol": {"energy_in_a_vacuum": 92.1, "the_continuum": -8.9, "zero_point_energy": 2.7, "thermal_enthalpy": -1.9, "minus_T_times_entropy": 4.4}, "the_same_rise_by_the_structures'_B3LYP-D4_kJ_per_mol": 105.6}, "rates": [{"celsius": 25, "barrier_by_ωB97M-V_kJ_per_mol": 88.4, "log10_of_the_rate_per_second_with_1_mol_per_L_of_etchant": {"ωB97M-V": -2.7, "PBE0-D3(BJ)": -4.0, "r²SCAN-D4": -3.2, "LC-ωPBE-D3(BJ)": -3.3, "ωB97M-V in C-PCM": -2.7}, "log10_of_the_dilute_rate_constant_from_the_separate_reactants_by_ωB97M-V_L_per_mol_s": 4.7}, {"celsius": 80, "barrier_by_ωB97M-V_kJ_per_mol": 89.2, "log10_of_the_rate_per_second_with_1_mol_per_L_of_etchant": {"ωB97M-V": -0.3, "PBE0-D3(BJ)": -1.4, "r²SCAN-D4": -0.7, "LC-ωPBE-D3(BJ)": -0.9, "ωB97M-V in C-PCM": -0.4}}], "another_path": {"mechanism": "associative: the centre takes a new group, and the bond breaks afterwards", "points": ["the reactants' complex", {"point": "saddle 4", "what": "Between the two ends of its descents, P6–F10 forms, H17 moves from F10 to O8 and H22 moves from O13 to O7.", "unstable_mode_per_cm": "182i", "that_mode_mostly_changes": ["P6–F10"], "free_energy_at_25_C_kJ_per_mol": {"ωB97M-V": 51.4, "PBE0-D3(BJ)": 48.8, "r²SCAN-D4": 36.0, "LC-ωPBE-D3(BJ)": 54.3, "ωB97M-V in C-PCM": 57.5}, "energy_without_thermal_terms_by_ωB97M-V_kJ_per_mol": -26.8, "centre": "P6", "centre's_charge": 2.25, "centre's_neighbours": [{"atoms": "P6–O5", "group": "O(P), which leaves", "length_ang": 1.643, "bond_order": 0.63, "charge": -0.96, "hydrogen_bonds_accepted": 0}, {"atoms": "P6–O7", "group": "O", "length_ang": 1.497, "bond_order": 1.08, "charge": -1.01, "hydrogen_bonds_accepted": 1, "angle_from_the_leaving_atom": 100}, {"atoms": "P6–O8", "group": "OH", "length_ang": 1.589, "bond_order": 0.8, "charge": -0.84, "hydrogen_bonds_accepted": 0, "angle_from_the_leaving_atom": 95}, {"atoms": "P6–O9", "group": "OH", "length_ang": 1.59, "bond_order": 0.8, "charge": -0.83, "hydrogen_bonds_accepted": 0, "angle_from_the_leaving_atom": 94}, {"atoms": "P6–F10", "group": "F", "length_ang": 2.057, "bond_order": 0.25, "charge": -0.69, "hydrogen_bonds_accepted": 1, "angle_from_the_leaving_atom": 172}], "other_changing_bonds": [{"atoms": "O7–H22", "length_ang": 1.475, "bond_order": 0.21}, {"atoms": "O13–H22", "length_ang": 1.044, "bond_order": 0.61}]}, "intermediate 2", "saddle 3", "the products' complex"], "barrier_at_25_C_kJ_per_mol": {"ωB97M-V": 93.9, "PBE0-D3(BJ)": 106.2, "r²SCAN-D4": 97.0, "LC-ωPBE-D3(BJ)": 97.0, "ωB97M-V in C-PCM": 104.6}}, "net_reaction": {"about": "That bond's reaction with the neutral reagent, between separate molecules in the continuum with no explicit water, each at 1 mol/L but for water, which is pure. Against eight measured equilibria, ωB97M-V's net reactions are 28 kJ/mol (109%) too favourable for the four in which HF replaces a borate's OH, and 6 (47%) off on average for the rest. Against the NBS tables (Wagman et al., J. Phys. Chem. Ref. Data 11, Suppl. 2, 1982), ωB97M-V in SMD hydrates a lone HF 14 kJ/mol (43%) too weakly, and a water 4 kJ/mol (16%) too strongly, which by itself makes the side with HF too high.", "smiles": "F + O=P(O)(O)OP(=O)(O)O >> O=P(O)(O)F + O=P(O)(O)O", "free_energy_at_25_C_kJ_per_mol": {"ωB97M-V": -36.3, "PBE0-D3(BJ)": -32.7, "r²SCAN-D4": -38.3, "LC-ωPBE-D3(BJ)": -32.3, "CCSD(T)": -33.8, "ωB97M-V in C-PCM": -29.7}, "energy_without_thermal_terms_by_ωB97M-V_kJ_per_mol": -26.4}, "other_saddles_or_held_points": {"about": "These are the structures' own B3LYP-D4 energies, with no thermal terms, above the reactants' complex. None is on the paths above.", "list": [{"between": ["the reactants' complex", "the products' complex"], "is_a_saddle": true, "energy_kJ_per_mol": 117.1, "changing_bonds_ang": ["P–F 2.19", "F–H 1.72"]}]}, "starts_in_the_search": 9711, "series": ["PO(OH)₂ bound to a bridge, in which what changes is the group that leaves", "PO(OH)₂–OPO(OH)₂ with each etchant"], "structures_ang": {"the separate cluster": ["O -0.578 -0.201 -2.831", "P -0.527 -0.591 -1.422", "O -1.916 -0.694 -0.712", "O 0.151 -1.978 -1.102", "O 0.312 0.488 -0.564", "P 0.340 0.759 1.021", "O -0.863 0.176 1.643", "O 1.729 0.255 1.533", "O 0.574 2.297 1.148", "H -1.868 -0.530 0.266", "H 1.006 -2.145 -1.539", "H 1.813 -0.707 1.668", "H -0.173 2.870 0.891"], "the reactants' complex": ["O -2.614 -0.121 0.907", "P -1.224 -0.657 0.926", "O -0.805 -1.093 2.357", "O -1.071 -1.837 -0.071", "O -0.207 0.492 0.510", "P 1.158 0.613 -0.388", "O 2.154 -0.392 0.099", "O 0.683 0.217 -1.833", "O 1.533 2.066 -0.287", "F 0.231 3.805 -1.348", "F -3.444 1.155 -0.996", "O -1.244 1.777 -2.609", "O 1.211 -2.933 -0.246", "O 1.716 -1.235 2.669", "H 0.217 -1.168 2.532", "H -0.164 -2.341 -0.112", "H -0.081 0.793 -2.189", "H 0.785 3.083 -0.894", "H -3.112 0.627 -0.211", "H -2.033 1.581 -2.062", "H -0.897 2.623 -2.261", "H 1.729 -2.097 -0.140", "H 1.431 -3.474 0.529", "H 2.014 -0.889 1.791", "H 2.035 -0.594 3.324"], "saddle 1": ["O -4.196 -0.550 1.302", "P -2.735 -0.633 1.132", "O -2.017 -0.857 2.498", "O -2.282 -1.770 0.136", "O -2.128 0.704 0.516", "P -0.927 1.059 -0.563", "O -0.672 -0.264 -1.221", "O -1.797 2.168 -1.283", "O 0.059 1.593 0.570", "F 0.541 1.880 -1.775", "F 1.994 -2.210 1.190", "O 2.950 0.798 -1.685", "O 1.714 -1.497 -1.052", "O 0.491 -0.435 2.550", "H -0.987 -0.748 2.515", "H -1.604 -1.417 -0.519", "H -1.259 2.627 -1.956", "H 0.859 1.983 0.172", "H 1.884 -1.883 0.175", "H 3.363 0.812 -2.561", "H 2.077 1.256 -1.796", "H 2.308 -0.728 -1.276", "H 0.805 -1.104 -1.124", "H 1.033 -1.121 2.095", "H 0.525 0.341 1.958"], "intermediate 1": ["O 1.437 1.493 -1.517", "P 0.017 0.899 -1.733", "O -0.767 1.825 -2.626", "O 0.169 -0.537 -2.364", "O -0.672 0.703 -0.357", "P -1.574 -0.684 0.421", "O -2.953 -0.051 -0.057", "O -0.865 -1.751 -0.385", "O -0.943 -0.096 1.783", "F -2.472 -1.776 1.340", "F -3.047 1.969 -1.884", "O 1.802 -2.287 0.163", "O 2.813 0.256 0.187", "O 1.462 1.293 2.313", "H -2.087 1.951 -2.252", "H -0.204 -1.212 -1.698", "H 0.833 -2.155 0.050", "H -1.258 -0.582 2.565", "H -2.901 0.722 -0.666", "H 1.729 1.001 3.197", "H 1.900 -2.729 1.020", "H 2.500 -0.686 0.174", "H 2.041 0.967 -0.835", "H 0.610 0.840 2.142", "H 2.430 0.627 1.022"], "saddle 2": ["O -3.280 -0.194 -0.156", "P -1.933 -0.569 0.363", "O -1.846 -0.500 1.926", "O -1.534 -2.007 -0.097", "O -0.839 0.437 -0.132", "P -0.537 1.243 -1.659", "O 0.319 0.099 -2.223", "O -2.085 1.350 -2.005", "O 0.160 2.378 -0.746", "F -0.262 2.215 -3.017", "F 0.662 -2.796 0.629", "O 1.946 0.973 1.089", "O 1.861 -1.033 -0.751", "O 0.588 -0.982 2.604", "H -0.895 -0.673 2.284", "H -0.604 -2.370 0.218", "H -2.692 0.860 -1.383", "H 0.531 3.099 -1.282", "H 1.419 -1.783 -0.237", "H 2.737 1.472 1.345", "H 1.374 1.603 0.606", "H 1.043 -0.504 -1.479", "H 2.054 -0.337 -0.070", "H 0.723 -1.737 1.980", "H 1.091 -0.244 2.193"], "intermediate 2": ["O -2.998 -0.966 -0.361", "P -1.700 -0.817 0.360", "O -1.841 -0.166 1.774", "O -1.004 -2.210 0.546", "O -0.691 0.070 -0.440", "P -0.813 1.379 -1.633", "O 0.450 0.797 -2.370", "O -2.270 0.942 -2.084", "O -0.638 2.472 -0.514", "F -0.879 2.584 -2.766", "F -0.470 1.844 1.912", "O 1.827 0.567 2.194", "O 1.686 -1.373 -1.636", "O 1.512 -1.840 1.076", "H -1.277 0.706 1.901", "H -0.032 -2.144 0.831", "H -2.679 0.197 -1.559", "H -0.553 2.167 0.454", "H 1.714 -1.564 -0.668", "H 0.988 1.086 2.091", "H 2.497 1.071 1.708", "H 0.870 -0.045 -1.993", "H 2.612 -1.305 -1.914", "H 2.037 -2.494 1.562", "H 1.652 -0.959 1.530"], "saddle 3": ["O -1.922 -0.988 -0.282", "P -0.924 -0.711 0.819", "O -1.714 -0.043 2.028", "O -0.176 -1.931 1.351", "O 0.132 0.327 0.334", "P 0.141 1.719 -0.861", "O 1.411 1.172 -1.512", "O -1.289 1.319 -1.433", "O 0.207 2.713 0.383", "F 0.098 3.073 -1.843", "F 1.968 -2.423 0.522", "O -0.069 1.848 2.975", "O 1.741 -1.212 -1.782", "O -0.649 -2.036 -2.474", "H -1.162 0.626 2.518", "H 0.961 -2.197 0.918", "H -1.655 0.448 -1.106", "H 0.172 2.287 1.275", "H 0.844 -1.570 -2.090", "H -0.420 2.562 3.531", "H 0.718 1.521 3.441", "H 1.592 -0.094 -1.604", "H 1.914 -1.659 -0.907", "H -0.734 -3.001 -2.507", "H -1.186 -1.748 -1.694"], "the products' complex": ["O 0.366 1.742 2.236", "P -0.611 1.080 1.333", "O -0.394 -0.480 1.372", "O -0.551 1.525 -0.171", "O -2.082 1.407 1.765", "P 2.336 -0.329 -1.374", "O 1.762 -1.568 -2.002", "O 1.572 0.951 -1.474", "O 2.813 -0.660 0.076", "F 3.713 -0.079 -2.142", "F -0.537 -1.861 -2.605", "O -3.810 0.146 0.298", "O 2.976 1.246 1.764", "O -1.931 -1.795 -0.300", "H -0.964 -1.019 0.735", "H 0.300 1.280 -0.678", "H -2.804 0.961 1.196", "H 2.903 0.134 0.727", "H 0.450 -1.717 -2.351", "H -3.236 -0.587 -0.030", "H -4.060 0.649 -0.493", "H 3.372 2.045 1.383", "H 2.031 1.486 1.960", "H -2.137 -2.709 -0.049", "H -1.478 -1.848 -1.174"], "saddle 4": ["O -2.034 0.966 2.835", "P -1.053 0.008 2.294", "O 0.372 0.229 2.909", "O -1.471 -1.488 2.522", "O -0.872 0.044 0.719", "P -0.522 1.099 -0.490", "O -0.140 0.132 -1.567", "O 0.593 1.883 0.327", "O -1.967 1.763 -0.480", "F -0.173 2.625 -1.825", "F 0.009 -2.994 1.128", "O 2.059 -1.536 2.045", "O -0.105 -2.356 -1.178", "O 0.632 2.008 -4.276", "H 1.089 -0.422 2.583", "H -0.917 -2.155 1.990", "H 0.931 2.631 -0.201", "H -2.005 2.489 -1.130", "H -0.048 -2.632 -0.133", "H 2.581 -1.206 1.298", "H 1.410 -2.168 1.652", "H -0.112 -1.319 -1.302", "H 0.685 -2.701 -1.630", "H 0.332 2.240 -3.362", "H 0.725 2.859 -4.727"]}, "run_times": ["search by a learned potential (OrbMol-v2) plus a model of solvation (25 atoms): 1,007 s on 32 vCPUs (Intel Xeon).", "convergence of saddles, with the descents to their ends, by B3LYP-D4 in C-PCM water, in PySCF, 5 runs (25 atoms): 578 to 1,374 s each on 8 vCPUs (AMD EPYC, Intel Xeon).", "relaxation of the lowest candidates by B3LYP-D4 in C-PCM water, in PySCF, 7 runs (25 atoms): 41 to 607 s each on 8 vCPUs (AMD EPYC, Intel Xeon).", "vibrations by B3LYP-D4 in C-PCM water, in PySCF, 11 runs (13 to 25 atoms): 188 to 1,758 s each on 16 vCPUs (AMD EPYC, Intel Xeon).", "def2-TZVPD single points in PySCF, in four functionals in SMD water, and in ωB97M-V also in C-PCM and a vacuum, 12 runs (25 atoms): 505 to 849 s each on 8 vCPUs (AMD EPYC, Intel Xeon).", "search by a learned potential (OrbMol-v2) plus a model of solvation, 2 runs (12 to 13 atoms): 131 to 333 s each on 16 vCPUs (AMD EPYC).", "relaxation of the lowest candidates by B3LYP-D4 in C-PCM water, in PySCF, 5 runs (2 to 13 atoms): 12 to 164 s each on 4 vCPUs (AMD EPYC).", "vibrations by B3LYP-D4 in C-PCM water, in PySCF, 4 runs (2 to 12 atoms): 7 to 189 s each on 4 vCPUs (AMD EPYC).", "search by a learned potential (OrbMol-v2) plus a model of solvation, 3 runs (2 to 8 atoms): 11 to 161 s each on 4 vCPUs (AMD EPYC).", "def2-TZVPD single points in PySCF, in four functionals in SMD water, and in ωB97M-V also in C-PCM and a vacuum, 5 runs (2 to 13 atoms): 11 to 250 s each on 4 vCPUs (AMD EPYC, Intel Xeon)."]}